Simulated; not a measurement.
{"formula": "SrNi2Ge2", "space_group": "I4/mmm", "property": "plasma frequency and Fermi velocity", "method": {"name": "r²SCAN", "program": "The DFT code and BoltzTraP2 26.3.1", "known_error": "In our tests on 28 metals, its plasma frequencies missed the measured ones by 13% in the median and were mostly too high, most of all in the magnets Fe and FeSn, at 1.7 and 2.6 times the measured."}, "notes": ["BoltzTraP2 interpolated the bands from 210 irreducible k-points. The sums over the Fermi surface are at 300 K, without spin–orbit coupling. The plasma frequency is Drude's, unscreened. All electrons are taken to have one mean free path λ, which isn't calculated. Correlations that make electrons heavier are left out."], "structure": {"cell": {"a": 4.15, "c": 10.358}, "sites": [["Sr", "2a", 0, 0, 0], ["Ni", "4d", 0, 0.5, 0.25], ["Ge", "4e", 0, 0, 0.357]], "relaxed_in": "r²SCAN", "starting_structure": "a calculated one from the Materials Project"}, "values": {"plasma_frequency_eV": 5.05, "rms_fermi_velocity_1e5_m_per_s": 5.41, "resistivity_times_mean_free_path_1e-16_ohm_m2": 10.9, "lowest_plasma_frequency_eV": 4.56, "highest_plasma_frequency_eV": 5.28, "resistivity_times_mean_free_path_along_best_axis_1e-16_ohm_m2": 9.46, "resistivity_times_mean_free_path_along_worst_axis_1e-16_ohm_m2": 15.5}, "ground_state": {"method": "r²SCAN", "program": "dft", "energy_above_hull_meV_per_atom": 0, "magnetic_order": "none"}, "notes_on_the_results": {"notes": ["The plasma frequency is 5.28 eV in the ab plane and 4.56 along c, with a root mean square of 5.05.", "The resistivity times λ is 9.46 × 10⁻¹⁶ Ω m² in the ab plane and 15.5 along c, with a harmonic mean of 10.9."]}, "run_times": {"this_property": ["r²SCAN single point with band energies, 3 runs (5 atoms, 512 k-points): from 13 s (bands at 89 k-points) to 19 s (bands at 210 k-points) on 4 vCPUs, summing to 46 s.", "BoltzTraP2, band interpolation and Boltzmann transport, 2 runs (5 atoms, 4 bands): 7 s (89 irreducible k-points) and 7 s (210 irreducible k-points) on 4 vCPUs (AMD EPYC).", "Together these used 4.0 vCPU-minutes."]}}